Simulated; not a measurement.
{"formula": "C20H16ClNO", "space_group": "P-1", "property": "effective masses", "method": {"name": "r²SCAN+rVV10 without spin–orbit coupling or phonons, as the bare bands' conductivity masses, averaged over each edge's carriers at 300 K", "program": "The DFT code and BoltzTraP2 26.3.1"}, "notes": ["A carrier's mass is the harmonic mean over directions.", "The distance to the next band is the least at one k-point, among the states within 0.1 eV of the edge.", "A density-of-states mass gives the effective density of states at 300 K, and can lie under the conductivity mass where a band isn't parabolic.", "Values are capped at 50 mₑ. A heavier mass is only rough, and the interpolation's noise can make it far too light.", "Coordinates of k are in the reciprocal axes of the conventional cell."], "caution": "The crystal's structure or ground state is in some doubt; see the notes after the results.", "structure": {"cell": {"a": 5.62, "b": 11.3, "c": 13.01, "alpha": 114.39, "beta": 100.14, "gamma": 95.87}, "sites": [["C", "2i", 0.0097, 0.2039, 0.0669], ["C", "2i", 0.0039, 0.6829, 0.3399], ["C", "2i", 0.0267, 0.6431, 0.2265], ["C", "2i", 0.0791, 0.9386, 0.1745], ["C", "2i", 0.1174, 0.0061, 0.3024], ["C", "2i", 0.1495, 0.1439, 0.8909], ["C", "2i", 0.1928, 0.2157, 0.0103], ["C", "2i", 0.2012, 0.7634, 0.4321], ["C", "2i", 0.2181, 0.878, -0.0029], ["C", "2i", 0.2337, 0.3088, 0.3984], ["C", "2i", 0.2446, 0.6865, 0.2048], ["C", "2i", 0.2493, 0.4233, 0.3826], ["C", "2i", 0.2633, 0.9477, 0.117], ["C", "2i", 0.367, 0.0953, 0.3784], ["C", "2i", 0.3918, 0.2213, 0.3606], ["C", "2i", 0.4144, 0.6337, 0.7079], ["C", "2i", 0.4234, 0.4516, 0.3279], ["C", "2i", 0.4266, 0.8046, 0.4129], ["C", "2i", 0.4299, 0.748, 0.6914], ["C", "2i", 0.4421, 0.7666, 0.2971], ["H", "2i", 0.0453, 0.2593, 0.1605], ["H", "2i", 0.0991, 0.2877, 0.4418], ["H", "2i", 0.168, 0.3488, 0.6436], ["H", "2i", 0.1265, 0.4911, 0.4132], ["H", "2i", 0.1799, 0.7957, 0.5199], ["H", "2i", 0.2147, 0.0909, 0.5129], ["H", "2i", 0.2598, 0.6572, 0.1161], ["H", "2i", 0.2906, 0.1531, 0.8464], ["H", "2i", 0.2756, 0.6111, 0.749], ["H", "2i", 0.3001, 0.8131, 0.7182], ["H", "2i", 0.3624, 0.8864, 0.9536], ["H", "2i", 0.3682, 0.2819, 0.0596], ["H", "2i", 0.3861, 0.2007, 0.719], ["H", "2i", 0.4432, 1.0085, 0.1654], ["H", "2i", 0.4325, 0.5398, 0.3138], ["H", "2i", 0.5142, 0.0428, 0.349], ["O", "2i", 0.0487, 0.0052, 0.6508], ["N", "2i", 0.3732, 0.122, 0.497], ["Cl", "2i", 0.2214, 0.4607, 0.8886]], "relaxed_in": "r²SCAN+rVV10", "starting_structure": "a measured one from the Crystallography Open Database"}, "values": {"electron_mass_mₑ": 5.1, "electron_masses_by_direction_mₑ": {"along a": 2.1, "at 13° from [111]": 12, "at 3° from [01−1]": "over 50"}, "electron_density_of_states_mass_mₑ": 4.7, "effective_density_of_conduction_states_at_300_K_per_cm3": 2.5e+20, "conduction_bottom_at": "zone-boundary point k = (0.5, 0, −0.5)", "distance_to_the_next_conduction_band_eV": 0.02, "hole_mass_mₑ": 21, "hole_masses_by_direction_mₑ": {"at 4° from a": 8.5, "at 6° from the normal to the ac plane": "over 50", "at 11° from c": "over 50"}, "hole_density_of_states_mass_mₑ": 11, "effective_density_of_valence_states_at_300_K_per_cm3": 9.1e+20, "valence_top_at": "zone-boundary point k = (0.5, 0, 0)", "distance_to_the_next_valence_band_eV": 0.0}, "ground_state": {"method": "r²SCAN+rVV10", "program": "dft", "energy_above_hull_meV_per_atom": 218, "magnetic_order": "none"}, "notes_on_the_results": {"notes": ["Electrons, whose edge lies at the zone-boundary point k = (0.5, 0, −0.5): 2.08 mₑ along a, 11.9 at 13° from [111] and 52 at 3° from [01−1], with a harmonic mean of 5.13. Their density-of-states mass, with all bands and valleys, is 4.68 mₑ. At the edge's own wavevector, the next band lies 0.10 eV higher. Among the states within 0.1 eV of the edge, that vertical distance falls to about 0.02 eV.", "The valence band comes within 0.02 eV of its top at the zone-boundary point k = (0.5, 0, −0.5) too.", "Holes, whose edge lies at the zone-boundary point k = (0.5, 0, 0): 8.49 mₑ at 4° from a, 67 at 6° from the normal to the ac plane and 130 at 11° from c, with a harmonic mean of 21.4. Their band comes within 0.02 eV of that edge at the zone-boundary point k = (0.5, 0, −0.5), where the gap counts as direct. Their density-of-states mass, with all bands and valleys, is 11.0 mₑ. At the edge's own wavevector, the next band lies 0.05 eV lower. Among the states within 0.1 eV of the edge, that vertical distance falls to zero.", "The remaining notes are on the crystal's structure and ground state.", "In our tests on crystals of molecules, so narrow a gap in r²SCAN+rVV10 was typically 25 to 40% narrower than HSE06's, which may itself be too narrow."], "on_the_method": {"known_error": "We have no test on crystals of molecules or on bands as narrow as its electrons' and holes', whose masses depend strongly on the functional, and whose real carriers often hop as small polarons."}}, "run_times": {"this_property": ["r²SCAN+rVV10 single point with band energies, 4 runs (78 atoms, 16 k-points): from 43 s (bands at 50 k-points) to 2.9 min (bands at 320 k-points) on 16 vCPUs (Intel Xeon), summing to 7.5 min.", "BoltzTraP2, band interpolation and Boltzmann transport (78 atoms, 4 bands, 144 irreducible k-points): 3 s on 4 vCPUs (AMD EPYC).", "Together these used 2.0 vCPU-hours."]}}